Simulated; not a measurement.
{"formula": "K2SrMgBi2", "space_group": "Pmc2_1", "property": "relaxed structure and formation energy", "method": {"name": "r²SCAN+rVV10", "program": "our DFT code"}, "notes": ["A learned potential took the relaxation's first steps, and DFT finished it. No distortion of lower symmetry was looked for, except any that an order of spins or orbitals brings, so the crystal may be unstable against one.", "The values with spin–orbit coupling rest on a further run, with no atom moved. All the others leave it out. In our tests on six compounds, our DFT code and VASP differed by 0.01 eV per atom on average in the coupling's effect on the formation energy.", "The hull is built from a list of measured and predicted phases of these elements, in the same method. Most of those were relaxed by a learned potential and then loosely by DFT, which in a few left the potential's cell as it was.", "Without spin–orbit coupling, which lowers free atoms of Tl, Pb, Bi and Po, the cohesive energy is too high.", "A label such as K1 counts that element's sites, in the structure's order.", "The formation energy is relative to bcc K, fcc Sr (ferromagnetic in r²SCAN+rVV10, unlike the real metal; the moments lower that metal by about 8 meV per Sr atom), hcp Mg and rhombohedral Bi.", "Our list of phases has no other structure of this formula, so none was compared.", "Its two gaps alone don't show whether spin–orbit coupling has inverted the bands.", "Without spin–orbit coupling, the gap in r²SCAN+rVV10 of a compound of Pb, Bi or Po can be far wider than the real one, as it is in PbTe and Bi₂Te₃.", "With spin–orbit coupling a gap in r²SCAN+rVV10 is usually too narrow, unless the bands are inverted, so it needn't be nearer the real one than the gap without."], "caution": "Some of these results are doubtful; see the notes after them.", "structure": {"cell": {"a": 5.075, "b": 9.964, "c": 8.317}, "sites": [["K", "2a", 0, 0.1603, 0], ["K", "2b", 0.5, 0.0769, 0.3111], ["Sr", "2a", 0, 0.4541, 0.337], ["Mg", "2b", 0.5, 0.3248, 0.6816], ["Bi", "2a", 0, 0.1865, 0.5889], ["Bi", "2b", 0.5, 0.3901, 0.0501]], "relaxed_in": "r²SCAN+rVV10", "before_relaxation": {"source": "a calculated one, made by putting other elements into a structure from the Materials Project or the Crystallography Open Database and relaxing it with the learned potential PET-OMat", "space_group": "Pmc2_1", "cell": {"a": 5.137, "b": 10.168, "c": 8.48}, "sites": [["K", "2a", 0, 0.1626, 0], ["K", "2b", 0.5, 0.0821, 0.3189], ["Sr", "2a", 0, 0.4533, 0.3438], ["Mg", "2b", 0.5, 0.326, 0.6865], ["Bi", "2a", 0, 0.1858, 0.5934], ["Bi", "2b", 0.5, 0.3915, 0.0545]]}}, "values": {"formation_energy_eV_per_atom": -0.754, "energy_above_hull_meV_per_atom": 1, "cohesive_energy_eV_per_atom": 2.54, "band_gap_eV": 0.55, "gap_is_direct": true, "least_direct_gap_eV": 0.55, "density_g_per_cm3": 4.8, "volume_Å3_per_atom": 35.04, "magnetic_order": "none", "formation_energy_with_spin_orbit_eV_per_atom": -0.735, "band_gap_with_spin_orbit_eV": 0.13, "least_direct_gap_with_spin_orbit_eV": 0.13, "dimensions_of_bonding": 3, "is_polar": true, "nearest_neighbours_Å": {"Mg–Bi": 2.99, "Sr–Bi": 3.39, "K–Bi": 3.43}, "neighbours": {"K1": "4 Bi (1 at 3.43, 2 at 3.44 and 1 at 3.53 Å), 4 K (2 at 3.72 and 2 at 3.81 Å), 2 Mg at 4.02 Å and 2 Sr at 4.05 and 4.07 Å", "K2": "5 Bi (2 at 3.60, 1 at 3.80 and 2 at 4.09 Å), 6 K (2 at 3.72, 2 at 3.81 and 2 at 4.43 Å) and 2 Mg at 3.95 and 4.15 Å", "Sr": "5 Bi (1 at 3.39, 2 at 3.46 and 2 at 3.54 Å), 4 Mg (2 at 3.60 and 2 at 4.04 Å) and 2 K at 4.05 and 4.07 Å [1 more Bi at 4.13 Å]", "Mg": "4 Bi (2 at 2.99, 1 at 3.04 and 1 at 3.13 Å), 4 Sr (2 at 3.60 and 2 at 4.04 Å) and 4 K (1 at 3.95, 2 at 4.02 and 1 at 4.15 Å)", "Bi1": "2 Mg at 2.99 Å (116° apart), 1 Sr at 3.39 Å and 6 K (4 at 3.43 to 3.60 and 2 at 4.09 Å) [1 more K at 4.90 Å]", "Bi2": "2 Mg at 3.04 and 3.13 Å, 3 K (2 at 3.44 and 1 at 3.80 Å) and 4 Sr (2 at 3.46 and 2 at 3.54 Å)"}, "lowest_mixture_of_other_formulas": [{"formula": "KMgBi", "space_group": "P4/nmm", "share_of_atoms": 0.5, "formation_energy_eV_per_atom": -0.622, "structure_is_from": "the Materials Project"}, {"formula": "KSrBi", "space_group": "P6_3/mmc", "share_of_atoms": 0.5, "formation_energy_eV_per_atom": -0.888, "structure_is_from": "our own calculations"}], "energy_above_that_mixture_meV_per_atom": 1}, "notes_on_the_results": {"notes": ["With a gap as narrow as this crystal's, r²SCAN+rVV10 can put the wrong valley lowest, as it does in Ge.", "No moments survive from a start with parallel spins.", "The band gap is direct, at Γ."], "on_the_method": {"known_error": "On compounds with a large volume per atom in our tests, it missed measured formation enthalpies by 0.06 eV per atom and volumes by 1.7% on average. Its competing phases and elements may have used any of our builds. Put on one zero, their energies agreed within 0.13 meV per atom in nine of ten, but about one magnetic run in fifty ended in another state."}}, "run_times": {"relaxation_and_ground_state": ["Our DFT code, r²SCAN+rVV10 single point, 2 runs (12 atoms): 21 s (24 k-points, spin-polarised) and 21 s (45 k-points) on 4 vCPUs (Intel Xeon).", "Our DFT code, r²SCAN+rVV10 relaxation, 2 runs (12 atoms): 11 s (54 k-points, 6 steps) and 16 s (96 k-points, 2 steps) on 16 vCPUs.", "Our DFT code, r²SCAN+rVV10 single point with band energies (12 atoms, 48 k-points, bands at 87 k-points): 24 s on 16 vCPUs (Intel Xeon).", "Our DFT code, r²SCAN+rVV10 single point with band energies (12 atoms, 48 k-points, bands at 4 k-points): 32 s on 4 vCPUs (Intel Xeon).", "Our DFT code, r²SCAN+rVV10+SOC single point with band energies, 2 runs (12 atoms, 45 k-points): 21 s (with a search for the band edges over many further k-points) and 43 s (bands at 12 k-points) on 16 vCPUs.", "Together these used 36 vCPU-minutes."]}}